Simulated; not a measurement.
{"fragment": "HCl", "formula": "HCl", "face": "TiN(100)", "about": "Part of a network of reactions for the thermal atomic layer deposition of TiN on itself. The slab was cut from the crystal at rev-vdW-DF2's lattice (a = 4.230 Å), and is 6.4 Å thick, with its lowest 50% of atoms held and N and Ti outermost. In rev-vdW-DF2 it had the lowest surface energy of 6 endings with the film's own formula, of 6 low-index faces that aren't polar, each in its smallest cell. In rev-vdW-DF2's tests of this slab with Cl, CO and an adatom, a finer k-mesh than the energies' moved an energy of adsorption by up to 0.03 eV (1.4%), a wider cell (where the site was the same) by 0.010 eV (0.5%), and more held layers by 0.12 eV (6.2%), where the percentages are of those energies' mean size. Its low work function can bring the program's warning of density in the vacuum, but 7.5 Å more vacuum moved the energies of NH₃, NH₂ and Br by under 0.001 eV (0.1% of their binding). Vibrations are taken on a rigid slab, so by the reduced mass the stretch of a bond to one of its N, other than H's, can be a quarter or more too low.", "method": "Plane-wave PAW DFT. rev-vdW-DF2 made the structures and vibrations, from starts that learned potentials proposed, and r²SCAN+rVV10, optB88-vdW and RPBE are single points on those structures. optB88-vdW is close kin to rev-vdW-DF2, so their agreement shows little, and RPBE has no dispersion, so it binds large fragments too weakly. A star marks what is adsorbed. Each fragment is alone in its cell on a clean face, where a film that grows is crowded and rough. Energies are electronic, with no zero-point energy unless they say so. The slab is Ti48N48, with its lowest 48 atoms held, in a cell of 1.07 nm² by 22.5 Å, with a dipole correction. Its k-mesh is 2×2 shifted for structures and 3×3 for energies, which are extrapolated from a Gaussian smearing of 0.2 eV. Each energy had a search for lower electronic states. rev-vdW-DF2's also tested for a magnet, and the other methods have spin only where it found one. Free molecules and solids were relaxed in rev-vdW-DF2 too, in cells and meshes of their own, and each method has one cutoff for them and the slab. Atoms count as bonded within 1.22 times the sum of their covalent radii plus 0.1 Å, and hollows of different stacking aren't told apart. Wavenumbers are with the slab held still, so by the reduced mass the stretch of a bond to one of its atoms is too low, by up to about half where that atom is much the lighter.", "search": "The learned potential PET-MAD relaxed 32 starts, which were made by docking it at random sites. It then tried 16 changes to the lowest. Another learned potential relaxed 48 more starts. DFT relaxed 3 of the proposed structures.", "known_errors": ["Against 9 binding energies of H, O and small molecules on Ru, Rh and Ir, derived from measurements, the mean absolute error was 0.33 eV (29% of the mean size) in rev-vdW-DF2, 0.49 (43%) in r²SCAN+rVV10, 0.33 (29%) in optB88-vdW and 0.29 (25%) in RPBE. In rev-vdW-DF2, all of them were too strong. RPBE's error is mostly that of NH₃ and two alkanes, which it binds too weakly or not at all. In rev-vdW-DF2, 7 differences between them of over 0.2 eV (0.61 on average) were 25% off, and 100% had the right sign. So rev-vdW-DF2 missed our pass mark (0.2 eV and 25%, with differences under 50% off and 85% right in sign). Trends between faces are barely tested. No measured case had a halogen, a precursor or a large ligand, or was on Mo or a compound.", "A random 75 early fragments were searched again, about three times as hard and from another seed. In rev-vdW-DF2 that found a state over 0.1 eV lower (3% of a mean formation energy) in 6 of them, by at most 0.8 eV. The larger ones among them had had about 50 to 65 starts on PET-MAD, where later ones have 112."], "first_starts_that_became_something_else_on_PET-MAD": {"Cl* + H*": 21}, "outcome": "No minimum was found in which it stays whole. In rev-vdW-DF2 the lowest of its starts relaxed to Cl* + H*.", "run_times": ["a search for a fragment's poses with the learned potential PET-MAD (98 atoms): 75 s on 16 vCPUs (Intel Xeon).", "relaxations with a learned potential, and not DFT (98 atoms): 6 s on one shared H100.", "rev-vdW-DF2 relaxation of a slab, 4 runs (96 to 98 atoms): 72 to 258 s each on 16 vCPUs (AMD EPYC, Intel Xeon).", "rev-vdW-DF2 single point on a slab, with a search for lower electronic states, 2 runs (96 atoms): 50 to 317 s each on 16 vCPUs (AMD EPYC, Intel Xeon).", "r²SCAN+rVV10 single point on a slab, with a search for lower electronic states (96 atoms): 131 s on 16 vCPUs (AMD EPYC).", "optB88-vdW single point on a slab, with a search for lower electronic states (96 atoms): 105 s on 16 vCPUs (Intel Xeon).", "RPBE single point on a slab, with a search for lower electronic states (96 atoms): 47 s on 16 vCPUs (Intel Xeon)."]}